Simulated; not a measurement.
{"material": "amorphous SiO₂/largely crystalline HfO₂ with an oxide layer of 75% P and 25% Ti", "family": "dipole layers between amorphous silica and largely crystalline hafnia", "design": {"dopant": "P", "codopant": "Ti", "share": 25}, "added_cations_1e14_per_cm2": {"P": 5.44, "Ti": 1.81}, "method": "Learned potentials made this structure. NEP89 quenched the two films, and PET-MAD relaxed them, and then, with every mass set to 25 u, melted the middle of the stack at 5000 K, held it at 3200 K for 4.5 ps, cooled it to 1400 K in 9 ps and then to 100 K, and relaxed it. r²SCAN at 500 eV (PAW, Γ point, dipole correction) then relaxed it for up to 12 steps, towards 0.12 eV/Å. Atoms tagged 0 stayed where the potentials put them, and those tagged 2 moved as one body. The undoped stacks' and crystalline oxides' values were calculated beforehand in the DFT code, with the same PAW files. A threshold shift is the vacuum step of a blank, which is the same stack with a layer of HfO₂, less this stack's. Each film's order is measured by the strongest Bragg peak of its outermost 12 cations, which is 1 in a perfect crystal. With only that many atoms, even a glass has a sizeable peak by chance. They are mostly atoms that are held during the melt, so either film can be less ordered nearer the layer. A cell counts only if a chain of bonds to oxygen joins the silica to the hafnia. By our own rule, a bond is within 1.25 times the sum of two covalent radii, or 3.1 Å for Ag, Cd, Hg, Tl, Pb, Bi and Po. This test wasn't applied to the blank's cells, or to those of the check against measurements. In trials with P alone, no chain of bonds joined the silica to the hafnia in 3 of 16 cells. The shift of such a cell is that of two separate faces with the oxide between them, and not of a bonded gate stack.", "check_against_measurements": "This method missed its check: for six elements, differences between mean shifts were 0.32 V off, where 0.25 was allowed and predicting no change gives 0.44. That supports a large change's direction, and not its size. The other quantities are unchecked. No measured shift was compared for P. Measured with Ti alone, in other stacks: about +0.25 V for 1 nm of its oxide (Maeng et al., Applied Physics Letters 96, 082905, 2010).", "limits": "There is no silicon channel, gate metal or fixed charge, and the layer was put at the interface by hand. The potentials have no explicit long-range electrostatics. PET-MAD's energies favour large dipoles more than r²SCAN's do, so it probably exaggerates differences between layers. The slab's free faces can set its gap. The melt's height is fixed by an assumed volume for each oxide, which the added thickness mostly repeats.", "zero_of_the_shifts": "The blank only adds HfO₂ to HfO₂, which should shift nothing, yet its vacuum step lies 0.26 ± 0.05 V from that of the stack with no layer, for an unknown cause. So the zero of these shifts is unsure by about that much, and those from the blank were mostly more negative than the measured ones.", "threshold_shift_of_all_cells_V": {"mean": -0.419, "standard_error": 0.09, "cells": 112, "mean_from_the_stack_with_no_layer": -0.178}, "r2SCAN": {"vacuum_step_hafnia_less_silica_eV": 0.648, "slab_gap_eV": 1.242, "highest_filled_state_shares": {"Si": 0.0, "O": 0.96, "Hf": 0.04, "Ti": 0.0, "P": 0.0}, "lowest_empty_state_shares": {"Si": 0.0, "O": 0.19, "Hf": 0.0, "Ti": 0.8, "P": 0.01}, "threshold_shift_V": -2.514, "largest_force_left_eV_per_angstrom": 0.119, "dopants": {"P": {"effective_coordination_number": 3.95, "oxygen_bond_angstrom": 1.535, "share_of_its_oxygens_on_Si": 0.17, "share_of_its_oxygens_on_Hf": 0.61}, "Ti": {"effective_coordination_number": 4.94, "oxygen_bond_angstrom": 1.94, "share_of_its_oxygens_on_Si": 0.2, "share_of_its_oxygens_on_Hf": 0.6}}, "strongest_Bragg_peak_of_the_outermost": {"Hf": 1.0, "Si": 0.63}, "fewest_bonds_to_cut_to_part_the_films": 5, "Si_O_Si_bridges": 45, "oxygens_on_one_Si": 6, "O_O_bonds": 0}, "structure_from_the_learned_potentials": {"cell_angstrom": [10.5, 10.5, 30.0], "elements": "Si O O O O Si O Si O O O O O O O O Si O O O O Si Si O Si Si Si Si O O O O O O O O O Si O O O Si Si O O O Si O Si Si Si Si O O Si O O O O O O O Si Si O O Si Si O Si O O O O O O O Hf O O O O O O Hf Hf Hf Hf Hf Hf Hf O O Hf Hf Hf Hf Hf Hf Hf Hf Hf Hf O O O O O Hf O O O Hf O O Hf O O O O O O O O O O O O O Hf O O Hf O O O O O Hf O O O O O O Ti P O Ti O O P O O P O O O O P O P O O O O P O O O O", "tags": "000001100110010111111111100010001000000110111110011101001001010011111110221112121112121112222121111112212212211121221112221222122211222211122112111111111111111111111111111", "positions_angstrom": [[9.438, 1.567, 7.322], [3.667, 6.087, 7.481], [10.252, 8.343, 5.701], [7.912, 2.169, 7.475], [0.241, 3.894, 8.603], [0.567, 8.487, 11.878], [2.728, 4.859, 15.422], [0.986, 3.529, 7.23], [6.335, 0.138, 7.236], [6.702, 5.403, 11.44], [4.377, 10.356, 10.643], [3.45, 8.221, 9.005], [4.907, 9.695, 5.344], [1.05, 2.585, 10.855], [9.073, 8.654, 8.201], [0.862, 4.862, 13.562], [10.432, 5.649, 12.538], [6.787, 0.908, 11.368], [0.269, 5.374, 10.966], [2.5, 0.822, 12.104], [2.169, 8.777, 11.66], [6.373, 6.799, 10.703], [6.323, 2.08, 12.439], [0.266, 7.205, 12.793], [9.955, 4.838, 9.668], [6.342, 1.71, 7.592], [2.511, 9.424, 8.414], [1.383, 8.343, 5.905], [10.46, 9.717, 12.726], [2.467, 2.821, 7.352], [5.47, 8.047, 7.285], [5.261, 2.635, 6.775], [7.287, 3.292, 12.688], [9.355, 0.16, 6.541], [1.267, 4.969, 6.556], [10.402, 2.577, 6.466], [9.43, 6.233, 8.941], [3.481, 10.419, 5.756], [10.253, 1.352, 8.716], [1.982, 10.313, 9.64], [5.399, 6.524, 9.459], [2.72, 5.62, 6.235], [2.412, 4.625, 13.851], [9.101, 3.518, 10.205], [5.72, 1.731, 9.1], [5.572, 7.717, 11.852], [1.67, 2.185, 12.322], [7.583, 8.795, 5.956], [6.082, 9.27, 6.421], [5.38, 1.137, 10.541], [2.797, 10.158, 11.05], [9.118, 7.729, 9.497], [2.229, 6.995, 5.471], [9.458, 1.066, 11.156], [9.071, 9.065, 6.612], [2.196, 9.582, 5.186], [0.36, 1.815, 13.233], [1.453, 8.596, 7.511], [3.56, 4.339, 5.568], [7.681, 7.644, 10.257], [3.37, 10.364, 7.397], [10.27, 8.301, 10.475], [4.518, 7.212, 8.294], [3.714, 2.834, 6.255], [8.526, 0.645, 13.624], [8.978, 5.114, 12.899], [9.854, 0.692, 12.665], [7.388, 4.945, 12.856], [2.667, 3.222, 13.082], [10.104, 2.174, 10.153], [4.922, 2.329, 11.625], [3.457, 1.497, 5.325], [0.259, 9.808, 22.787], [3.764, 2.034, 22.996], [1.627, 3.992, 18.195], [9.218, 0.759, 20.174], [6.147, 0.458, 20.496], [7.262, 0.562, 24.376], [6.028, 0.127, 17.63], [7.258, 9.808, 22.789], [3.174, 5.72, 19.429], [7.019, 2.499, 18.753], [8.071, 6.116, 19.229], [5.51, 6.969, 24.807], [7.048, 7.168, 20.524], [3.762, 0.56, 24.375], [5.416, 2.127, 17.69], [7.371, 1.99, 20.572], [5.101, 9.893, 19.329], [2.01, 8.399, 23.272], [9.011, 3.152, 23.292], [9.009, 4.526, 24.761], [2.012, 1.712, 24.811], [9.07, 6.155, 17.563], [5.511, 8.399, 23.272], [2.29, 1.238, 17.267], [0.249, 3.754, 20.489], [3.361, 4.736, 17.464], [4.1, 4.17, 20.622], [3.756, 7.233, 20.659], [7.738, 9.472, 17.413], [7.26, 5.818, 24.386], [3.76, 5.819, 24.386], [5.375, 8.423, 21.041], [9.01, 6.968, 24.807], [5.509, 9.773, 24.739], [4.651, 3.789, 18.69], [2.009, 4.526, 24.76], [5.512, 3.151, 23.292], [1.949, 7.866, 21.218], [10.347, 4.835, 16.592], [2.183, 3.389, 21.056], [0.26, 5.818, 24.385], [3.874, 0.981, 18.652], [3.759, 4.559, 22.807], [0.262, 0.562, 24.375], [6.758, 8.524, 18.934], [1.806, 0.318, 15.282], [3.464, 8.48, 19.118], [0.26, 4.56, 22.805], [5.51, 4.527, 24.76], [7.261, 4.561, 22.806], [0.486, 7.075, 18.414], [0.261, 2.037, 22.996], [9.014, 9.771, 24.74], [2.009, 6.968, 24.805], [0.068, 5.612, 20.4], [3.761, 7.282, 22.99], [0.26, 7.282, 22.988], [9.011, 8.398, 23.272], [8.814, 8.02, 21.137], [2.988, 6.808, 16.884], [2.013, 3.151, 23.292], [9.012, 1.711, 24.814], [7.26, 7.282, 22.989], [7.263, 2.037, 22.997], [5.638, 3.07, 21.17], [0.912, 1.122, 18.85], [0.128, 7.536, 20.502], [5.514, 1.711, 24.814], [2.012, 9.774, 24.74], [7.58, 5.222, 16.497], [8.997, 3.15, 21.203], [3.756, 9.807, 22.787], [3.36, 5.912, 13.396], [1.997, 7.969, 17.881], [2.086, 9.381, 15.674], [9.354, 0.023, 17.83], [3.714, 6.715, 14.996], [5.357, 5.889, 20.808], [2.944, 9.645, 16.987], [0.309, 3.631, 17.409], [9.834, 3.459, 18.588], [7.299, 10.085, 15.486], [6.358, 4.72, 15.781], [7.491, 7.011, 13.296], [2.812, 8.432, 14.704], [6.469, 4.963, 14.254], [8.543, 7.821, 16.774], [10.185, 0.223, 19.147], [6.12, 3.244, 16.06], [7.191, 0.069, 14.097], [0.935, 8.596, 16.334], [5.289, 7.686, 14.381], [6.16, 1.2, 13.878], [6.738, 9.388, 13.18], [6.274, 7.862, 13.242], [5.082, 5.537, 16.196], [0.644, 2.419, 16.564], [3.528, 2.671, 16.729], [0.316, 9.36, 19.481]]}, "structure_after_r2SCAN": {"cell_angstrom": [10.5, 10.5, 30.0], "elements": "Si O O O O Si O Si O O O O O O O O Si O O O O Si Si O Si Si Si Si O O O O O O O O O Si O O O Si Si O O O Si O Si Si Si Si O O Si O O O O O O O Si Si O O Si Si O Si O O O O O O O Hf O O O O O O Hf Hf Hf Hf Hf Hf Hf O O Hf Hf Hf Hf Hf Hf Hf Hf Hf Hf O O O O O Hf O O O Hf O O Hf O O O O O O O O O O O O O Hf O O Hf O O O O O Hf O O O O O O Ti P O Ti O O P O O P O O O O P O P O O O O P O O O O", "tags": "000001100110010111111111100010001000000110111110011101001001010011111110221112121112121112222121111112212212211121221112221222122211222211122112111111111111111111111111111", "positions_angstrom": [[9.438, 1.567, 7.322], [3.667, 6.087, 7.481], [10.252, 8.343, 5.701], [7.912, 2.169, 7.475], [0.241, 3.894, 8.603], [0.58, 8.463, 11.875], [2.63, 4.865, 15.464], [0.986, 3.529, 7.23], [6.335, 0.138, 7.236], [6.696, 5.386, 11.426], [4.375, 10.356, 10.629], [3.45, 8.221, 9.005], [4.907, 9.695, 5.344], [1.045, 2.575, 10.871], [9.073, 8.654, 8.201], [0.846, 4.813, 13.541], [10.423, 5.627, 12.542], [6.794, 0.891, 11.346], [0.255, 5.358, 10.964], [2.498, 0.814, 12.1], [2.175, 8.764, 11.638], [6.369, 6.792, 10.715], [6.345, 2.064, 12.432], [0.287, 7.178, 12.784], [9.946, 4.831, 9.668], [6.342, 1.71, 7.592], [2.511, 9.424, 8.414], [1.383, 8.343, 5.905], [10.47, 9.694, 12.712], [2.467, 2.821, 7.352], [5.47, 8.047, 7.285], [5.261, 2.635, 6.775], [7.302, 3.282, 12.669], [9.355, 0.16, 6.541], [1.267, 4.969, 6.556], [10.402, 2.577, 6.466], [9.43, 6.233, 8.941], [3.481, 10.419, 5.756], [10.253, 1.352, 8.716], [1.983, 10.318, 9.633], [5.404, 6.534, 9.456], [2.72, 5.62, 6.235], [2.39, 4.604, 13.89], [9.096, 3.501, 10.189], [5.714, 1.73, 9.094], [5.566, 7.7, 11.864], [1.665, 2.172, 12.348], [7.583, 8.795, 5.956], [6.082, 9.27, 6.421], [5.381, 1.133, 10.54], [2.797, 10.155, 11.048], [9.116, 7.726, 9.502], [2.229, 6.995, 5.471], [9.459, 1.051, 11.164], [9.071, 9.065, 6.612], [2.196, 9.582, 5.186], [0.353, 1.79, 13.244], [1.453, 8.596, 7.511], [3.56, 4.339, 5.568], [7.677, 7.641, 10.26], [3.37, 10.364, 7.397], [10.273, 8.288, 10.472], [4.518, 7.212, 8.294], [3.714, 2.834, 6.255], [8.527, 0.599, 13.624], [8.962, 5.111, 12.891], [9.855, 0.664, 12.676], [7.365, 4.954, 12.873], [2.661, 3.195, 13.12], [10.102, 2.161, 10.17], [4.938, 2.32, 11.623], [3.457, 1.497, 5.325], [0.173, 9.758, 22.812], [3.677, 1.984, 23.021], [1.566, 3.925, 18.234], [9.121, 0.707, 20.212], [6.06, 0.426, 20.519], [7.176, 0.511, 24.401], [5.936, 0.094, 17.636], [7.172, 9.757, 22.814], [3.096, 5.704, 19.436], [6.944, 2.47, 18.794], [7.943, 6.092, 19.233], [5.424, 6.918, 24.832], [6.962, 7.135, 20.567], [3.675, 0.51, 24.4], [5.352, 2.102, 17.734], [7.28, 1.962, 20.625], [5.023, 9.863, 19.361], [1.924, 8.349, 23.297], [8.924, 3.102, 23.317], [8.922, 4.476, 24.786], [1.925, 1.662, 24.836], [8.99, 6.104, 17.607], [5.424, 8.348, 23.297], [2.212, 1.248, 17.314], [0.164, 3.737, 20.534], [3.284, 4.723, 17.516], [4.023, 4.132, 20.661], [3.671, 7.2, 20.697], [7.651, 9.44, 17.46], [7.173, 5.768, 24.411], [3.673, 5.769, 24.411], [5.282, 8.383, 21.046], [8.923, 6.917, 24.832], [5.422, 9.723, 24.764], [4.569, 3.766, 18.711], [1.922, 4.476, 24.786], [5.425, 3.1, 23.318], [1.868, 7.825, 21.243], [10.331, 4.847, 16.611], [2.095, 3.373, 21.08], [0.174, 5.768, 24.41], [3.794, 0.978, 18.677], [3.672, 4.508, 22.832], [0.175, 0.511, 24.4], [6.677, 8.511, 18.966], [1.725, 0.286, 15.298], [3.367, 8.457, 19.147], [0.173, 4.51, 22.83], [5.424, 4.476, 24.785], [7.174, 4.51, 22.831], [0.424, 7.059, 18.444], [0.174, 1.986, 23.021], [8.927, 9.721, 24.765], [1.923, 6.918, 24.83], [-0.034, 5.593, 20.396], [3.674, 7.232, 23.015], [0.173, 7.231, 23.013], [8.924, 8.347, 23.297], [8.722, 7.978, 21.157], [2.965, 6.806, 16.903], [1.926, 3.1, 23.317], [8.925, 1.66, 24.839], [7.174, 7.231, 23.014], [7.176, 1.986, 23.022], [5.543, 3.018, 21.189], [0.812, 1.107, 18.892], [0.046, 7.514, 20.556], [5.427, 1.661, 24.839], [1.925, 9.723, 24.765], [7.54, 5.198, 16.444], [8.91, 3.119, 21.217], [3.669, 9.757, 22.812], [3.349, 5.875, 13.441], [1.921, 7.946, 17.929], [2.031, 9.368, 15.714], [9.27, -0.018, 17.87], [3.666, 6.703, 15.052], [5.266, 5.849, 20.84], [2.87, 9.648, 17.025], [0.236, 3.625, 17.433], [9.736, 3.493, 18.592], [7.276, 10.072, 15.503], [6.3, 4.678, 15.775], [7.441, 6.94, 13.321], [2.772, 8.421, 14.746], [6.395, 4.895, 14.234], [8.465, 7.784, 16.85], [10.097, 0.191, 19.187], [6.062, 3.21, 16.079], [7.191, 0.036, 14.112], [0.889, 8.552, 16.355], [5.256, 7.694, 14.399], [6.168, 1.168, 13.854], [6.763, 9.341, 13.192], [6.246, 7.832, 13.272], [5.027, 5.5, 16.183], [0.55, 2.406, 16.59], [3.453, 2.655, 16.731], [0.24, 9.329, 19.51]]}, "notes_on_the_results": {"note": "This is one small cell. Its step scatters from cell to cell by 0.6 to 1.2 V, depending on the layer, so only the mean of many is a prediction. A state's shares are as the DFT code divides it among the atoms, and another division would give other shares. In 32 of the 112 cells in the mean, cutting 3 bonds or fewer would part the two films. The other 80 have a mean shift of −0.44 ± 0.11 V."}, "run_times": ["melt and quench of 2 cells with the learned potential PET-MAD, 64 runs (171 atoms): 2,286 to 6,537 s each on 4 vCPUs (AMD EPYC, Intel Xeon).", "r²SCAN relaxation, 127 runs (171 atoms): 95 to 1,172 s each on 16 vCPUs (AMD EPYC, Intel Xeon).", "HSE06 single point, 3 runs (171 atoms): 509 to 821 s each on 16 vCPUs (AMD EPYC, Intel Xeon)."]}